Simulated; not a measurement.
{"formula": "Pd8In2Sn", "space_group": "Immm", "property": "Bader charges", "method": {"name": "r²SCAN, with Bader's analysis of the density", "program": "our DFT code", "known_error": "In our tests on over 100 crystals, our DFT code's and VASP's mean charges of an element differed by 0.01 e in the median, and by about 0.3 e at most, in perchlorates, where our DFT code's match a calculation with all the electrons."}, "notes": ["Sites are numbered by element in the order of the structure's list, and are given only where an element's atoms differ by 0.05 e or more.", "A Bader charge is not an oxidation state: in a salt it's usually smaller, and in an alloy it also counts how the atoms share the space.", "Our own script averages the atoms' charges, and gives any maximum of the density on a bond between two like atoms of a non-metal or metalloid to those atoms.", "Electrons between the atoms, as in an electride, count as an atom's unless the density has a maximum there.", "The values leave out spin–orbit coupling."], "values": {"mean_charges_e": {"Pd": -0.3, "In": 0.77, "Sn": 0.87}, "charges_of_unlike_sites_e": {"Pd1": -0.32, "Pd2": -0.26, "Pd3": -0.31}, "mean_basin_volumes_Å3": {"Pd": 17.4, "In": 16.0, "Sn": 15.4}}, "structure": {"cell": {"a": 4.102, "b": 7.428, "c": 12.226}, "sites": [["Pd", "4g", 0, 0.2584, 0], ["Pd", "4i", 0, 0, 0.166], ["Pd", "8l", 0, 0.2462, 0.3364], ["In", "4j", 0.5, 0, 0.3335], ["Sn", "2b", 0, 0.5, 0.5]], "relaxed_in": "r²SCAN", "starting_structure": "a calculated one from the Alexandria database"}, "ground_state": {"method": "r²SCAN", "program": "our DFT code", "energy_above_hull_meV_per_atom": 58, "magnetic_order": "none"}, "run_times": {"this_property": ["Our DFT code, r²SCAN single point with Bader charges (11 atoms, 480 k-points): 69 s on 4 vCPUs (Intel Xeon)."]}}